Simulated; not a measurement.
{"material": "SrSnO₃/KTaO₃ on KTaO₃(001)", "family": "junctions of perovskite oxides", "design": {"substrate": "KTaO3", "face": "001", "first": "SrSnO3", "second": "KTaO3"}, "junction": "SrSnO₃/KTaO₃ on KTaO₃(001)", "structure": "perovskite", "substrate": "KTaO₃", "face": "(001)", "method": {"program": "dft", "version": "0.2.0 for most permittivities and relaxations of superlattices", "settings": "PAW at 520 eV. Each layer is relaxed in r²SCAN as a strained bulk crystal. Its band edges are those of a dielectric-dependent hybrid, which is PBE0 with its share of exact exchange set once to the inverse of the layer's electronic permittivity in r²SCAN. r²SCAN adds the shifts from a finer k-mesh and from spin–orbit coupling. The potentials at the atoms of an r²SCAN superlattice line up the two layers, whose middles are held while the interfaces relax, and the barriers are the mean of its two interfaces'."}, "check_against_measurements": {"summary": "The barrier for holes was compared with five measured junctions (Schafranek et al., 2011; Treske et al., 2015; Baniecki et al., 2017; Kim et al., 2019; Hoffmann et al., 2026), which are too few for a verdict. Two of the five are photoemission values that their authors think 0.3 and 0.4 eV too small, and two more junctions were left out since laboratories disagree. Its mean error was 0.58 eV in a value, more than the measured values' mean size of 0.34 eV, and 0.43 eV in a change between two junctions, which beats predicting no change (0.73 eV) only through one of the five. Two barriers calculated as 1.1 eV were measured as 0.16 and 0.30 eV, and one calculated as −0.54 eV as 0.15 eV. HSE06, which hadn't been chosen beforehand, did better on the same five, with 0.37 eV in a value and 0.16 eV in a change. The barrier for electrons did worse than predicting no change, with a mean error of 1.2 eV on six junctions, whose values were derived from valence offsets and gaps, or from tunnelling fits that their authors call underestimates (Kim et al., 2017 and 2019; Cho et al., 2021). Alloys and the gaps are unchecked.", "properties": {"barrier for holes": {"bar": "missed, with too few cases, an error in a change of 0.43 eV, against a bar of 0.35 and 0.73 for predicting no change, and an error in a value of 0.58 eV, against a bar of 0.17", "least_change_taken_as_resolved": "0.75 eV"}}, "failed": {"barrier for electrons": "an error in a change of 0.83 eV, against a bar of 0.13 and 0.27 for predicting no change"}}, "warnings": "An alloy is one small ordered cell, the interfaces are undoped, and the atoms don't vibrate. Whether a layer could be grown, or would relax its strain, separate or take another structure, is untested. Each bulk layer keeps a centre of inversion, so a ferroelectric is calculated unpolarised. The superlattice's free planes can polarise. In five junctions with a titanate, barring their moves in the plane changed the r²SCAN line-up by up to 0.05 eV. Relaxed in the DFT code's r²SCAN, eleven alloys' lattice constants lay from 0.1% below to 0.8% above the interpolated ones, so an alloy's strains can be out by that much. Two B cations in equal amounts are in rock-salt order, whose gap may be far from a random alloy's. The layers share an AO plane at one interface and a BO₂ plane at the other, and the barriers are the mean of the two. Those planes leave no charge even where the cations' valences differ, so any electron gas is left out.", "definitions": "The barrier for electrons is the second layer's conduction edge less the first's, and that for holes is the first's valence edge less the second's. Of the four methods, the last is the result, and the only one that the check against measurements speaks of. The substrate only sets the lattice in the plane. Strain is positive under tension, against a lattice that in an alloy is interpolated linearly between calculated ones.", "barriers_from_the_first_layer_into_the_second_eV": {"r²SCAN": {"electrons": -0.2, "holes": -0.003}, "HSE06": {"electrons": -0.056, "holes": -0.123}, "dielectric-dependent hybrid": {"electrons": -0.171, "holes": -0.432}, "that hybrid with spin–orbit coupling": {"electrons": -0.322, "holes": -0.433}}, "calculated_alignment": "straddling (type I)", "layers": [{"material": "SrSnO₃", "is_an_ordered_model_of_an_alloy": false, "strains_along_the_cell_vectors_in_the_plane_percent": [-1.4, -1.4], "principal_strains_in_the_plane_percent": [-1.4, -1.4], "strain_along_the_growth_percent": 1.14, "mean_bonds_A": {"Sn–O": 2.05}, "mean_B_O_B_angles_degrees": {"in the plane": 156.6, "across the plane": 160.6}, "electronic_permittivity_r2scan": 3.94, "share_of_exact_exchange": 0.254, "orbitals_of_the_edges_r2scan": {"valence": {"O 2p": 0.992, "Sr 4p": 0.005}, "conduction": {"O 2s": 0.244, "O 2p": 0.196, "Sn 5s": 0.459, "Sr 4s": 0.008, "Sr 5s": 0.093}}, "gap_eV": {"r²SCAN": 2.829, "HSE06": 3.758, "dielectric-dependent hybrid": 4.525, "that hybrid with spin–orbit coupling": 4.53}, "structure_before_relaxing_A": {"symbols": ["O", "O", "O", "O", "O", "O", "O", "O", "O", "O", "O", "O", "Sn", "Sn", "Sn", "Sn", "Sr", "Sr", "Sr", "Sr"], "cell": [[5.643, 0.0, 0.0], [0.0, 5.643, 0.0], [0.0, 0.0, 8.162655]], "positions": [[1.269675, 1.551825, -0.204055], [4.091175, 1.269675, 0.204055], [1.551825, 4.373325, -0.204055], [4.373325, 4.091175, 0.204055], [0.282166, 0.0, 2.040664], [2.539334, 2.8215, 2.040664], [1.269675, 1.551825, 4.285382], [4.091175, 1.269675, 3.877272], [1.551825, 4.373325, 4.285382], [4.373325, 4.091175, 3.877272], [-0.282166, 0.0, 6.121991], [3.103666, 2.8215, 6.121991], [0.0, 0.0, 0.0], [2.8215, 2.8215, 0.0], [0.0, 0.0, 4.081327], [2.8215, 2.8215, 4.081327], [2.8215, 0.0, 2.040664], [0.0, 2.8215, 2.040664], [2.8215, 0.0, 6.121991], [0.0, 2.8215, 6.121991]]}, "structure_after_relaxing_A": {"symbols": ["O", "O", "O", "O", "O", "O", "O", "O", "O", "O", "O", "O", "Sn", "Sn", "Sn", "Sn", "Sr", "Sr", "Sr", "Sr"], "cell": [[5.643, 0.0, 0.0], [0.0, 5.643, 0.0], [0.0, 0.0, 8.186192]], "positions": [[1.186741, 1.63343, 7.92044], [4.008241, 1.18807, 0.265752], [1.634759, 4.45493, 7.92044], [4.456259, 4.00957, 0.265752], [0.343443, 0.062796, 2.046548], [2.478057, 2.884296, 2.046548], [1.186741, 1.63343, 4.358848], [4.008241, 1.18807, 3.827344], [1.634759, 4.45493, 4.358848], [4.456259, 4.00957, 3.827344], [5.299557, -0.062796, 6.139644], [3.164943, 2.758704, 6.139644], [0.0, -0.0, 0.0], [2.8215, 2.8215, 0.0], [0.0, 0.0, 4.093096], [2.8215, 2.8215, 4.093096], [2.849988, -0.152127, 2.046548], [-0.028488, 2.669373, 2.046548], [2.793012, 0.152127, 6.139644], [0.028488, 2.973627, 6.139644]]}}, {"material": "KTaO₃", "is_an_ordered_model_of_an_alloy": false, "strains_along_the_cell_vectors_in_the_plane_percent": [0.0, 0.0], "principal_strains_in_the_plane_percent": [0.0, 0.0], "strain_along_the_growth_percent": -0.0, "mean_bonds_A": {"Ta–O": 1.995}, "mean_B_O_B_angles_degrees": {"in the plane": 180.0, "across the plane": 180.0}, "electronic_permittivity_r2scan": 4.91, "share_of_exact_exchange": 0.204, "orbitals_of_the_edges_r2scan": {"valence": {"O 2p": 1.0}, "conduction": {"Ta 5d": 1.0}}, "gap_eV": {"r²SCAN": 2.626, "HSE06": 3.579, "dielectric-dependent hybrid": 3.922, "that hybrid with spin–orbit coupling": 3.775}, "structure_before_relaxing_A": {"symbols": ["O", "O", "O", "O", "O", "O", "O", "O", "O", "O", "O", "O", "Ta", "Ta", "Ta", "Ta", "K", "K", "K", "K"], "cell": [[5.643, 0.0, 0.0], [0.0, 5.643, 0.0], [0.0, 0.0, 7.98]], "positions": [[1.269675, 1.551825, -0.19951], [4.091175, 1.269675, 0.19951], [1.551825, 4.373325, -0.19951], [4.373325, 4.091175, 0.19951], [0.282136, 0.0, 1.995], [2.539364, 2.8215, 1.995], [1.269675, 1.551825, 4.18951], [4.091175, 1.269675, 3.79049], [1.551825, 4.373325, 4.18951], [4.373325, 4.091175, 3.79049], [-0.282136, 0.0, 5.985], [3.103636, 2.8215, 5.985], [0.0, 0.0, 0.0], [2.8215, 2.8215, 0.0], [0.0, 0.0, 3.99], [2.8215, 2.8215, 3.99], [2.8215, 0.0, 1.995], [0.0, 2.8215, 1.995], [2.8215, 0.0, 5.985], [0.0, 2.8215, 5.985]]}, "structure_after_relaxing_A": {"symbols": ["O", "O", "O", "O", "O", "O", "O", "O", "O", "O", "O", "O", "Ta", "Ta", "Ta", "Ta", "K", "K", "K", "K"], "cell": [[5.643, 0.0, 0.0], [0.0, 5.643, 0.0], [0.0, 0.0, 7.979833]], "positions": [[1.410542, 1.410984, 7.979311], [4.232042, 1.410516, 0.000522], [1.410958, 4.232484, 7.979311], [4.232458, 4.232016, 0.000522], [0.000791, -5.2e-05, 1.994958], [2.820709, 2.821448, 1.994958], [1.410542, 1.410984, 3.990439], [4.232042, 1.410516, 3.989395], [1.410958, 4.232484, 3.990439], [4.232458, 4.232016, 3.989395], [5.642209, 5.2e-05, 5.984875], [2.822291, 2.821552, 5.984875], [0.0, -0.0, 0.0], [2.8215, 2.8215, 0.0], [0.0, -0.0, 3.989917], [2.8215, 2.8215, 3.989917], [2.821659, -0.000217, 1.994958], [-0.000159, 2.821283, 1.994958], [2.821341, 0.000217, 5.984875], [0.000159, 2.821717, 5.984875]]}}], "superlattice": {"thicknesses_A": {"KTaO₃": 21.9, "SrSnO₃": 26.6}, "atoms_held": [1, 3, 6, 8, 11, 14, 17, 20, 23, 26, 29, 31, 34, 36, 39, 42, 45, 48, 51, 53, 56, 59, 63, 66, 70, 73, 76, 79, 82, 85, 89, 92, 95, 98, 102, 105, 108, 111, 115, 118], "structure_before_relaxing_A": {"symbols": ["O", "O", "O", "O", "O", "O", "O", "O", "O", "O", "O", "O", "O", "O", "O", "O", "O", "O", "O", "O", "O", "O", "O", "O", "O", "O", "O", "O", "O", "O", "O", "O", "O", "Ta", "Ta", "Ta", "Ta", "Ta", "Ta", "Ta", "Ta", "Ta", "Ta", "Ta", "K", "K", "K", "K", "K", "K", "K", "K", "K", "K", "K", "O", "O", "O", "O", "O", "O", "O", "O", "O", "O", "O", "O", "O", "O", "O", "O", "O", "O", "O", "O", "O", "O", "O", "O", "O", "O", "O", "O", "O", "O", "O", "O", "O", "O", "O", "O", "O", "O", "O", "Sn", "Sn", "Sn", "Sn", "Sn", "Sn", "Sn", "Sn", "Sn", "Sn", "Sn", "Sn", "Sn", "Sr", "Sr", "Sr", "Sr", "Sr", "Sr", "Sr", "Sr", "Sr", "Sr", "Sr", "Sr", "Sr"], "cell": [[5.643, 0.0, 0.0], [0.0, 5.643, 0.0], [0.0, 0.0, 48.549665]], "positions": [[1.410542, 1.410984, 48.549143], [1.410542, 1.410984, 7.979311], [1.410542, 1.410984, 15.959144], [4.232042, 1.410516, 7.980355], [4.232042, 1.410516, 15.960188], [1.410958, 4.232484, 48.549143], [1.410958, 4.232484, 7.979311], [1.410958, 4.232484, 15.959144], [4.232458, 4.232016, 7.980355], [4.232458, 4.232016, 15.960188], [0.000791, 5.642948, 1.994958], [0.000791, 5.642948, 9.974791], [0.000791, 5.642948, 17.954624], [2.820709, 2.821448, 1.994958], [2.820709, 2.821448, 9.974791], [2.820709, 2.821448, 17.954624], [1.410542, 1.410984, 3.990439], [1.410542, 1.410984, 11.970272], [1.410542, 1.410984, 19.950105], [4.232042, 1.410516, 3.989395], [4.232042, 1.410516, 11.969228], [4.232042, 1.410516, 19.949061], [1.410958, 4.232484, 3.990439], [1.410958, 4.232484, 11.970272], [1.410958, 4.232484, 19.950105], [4.232458, 4.232016, 3.989395], [4.232458, 4.232016, 11.969228], [4.232458, 4.232016, 19.949061], [5.642209, 5.2e-05, 5.984875], [5.642209, 5.2e-05, 13.964708], [2.822291, 2.821552, 5.984875], [2.822291, 2.821552, 13.964708], [2.822291, 2.821552, 21.944541], [-0.0, -0.0, -0.0], [-0.0, -0.0, 7.979833], [-0.0, -0.0, 15.959666], [2.8215, 2.8215, 7.979833], [2.8215, 2.8215, 15.959666], [-0.0, -0.0, 3.989917], [-0.0, -0.0, 11.96975], [-0.0, -0.0, 19.949583], [2.8215, 2.8215, 3.989917], [2.8215, 2.8215, 11.96975], [2.8215, 2.8215, 19.949583], [2.821659, 5.642783, 1.994958], [2.821659, 5.642783, 9.974791], [2.821659, 5.642783, 17.954624], [5.642841, 2.821283, 1.994958], [5.642841, 2.821283, 9.974791], [5.642841, 2.821283, 17.954624], [2.821341, 0.000217, 5.984875], [2.821341, 0.000217, 13.964708], [0.000159, 2.821717, 5.984875], [0.000159, 2.821717, 13.964708], [0.000159, 2.821717, 21.944541], [1.186741, 1.63343, 23.725337], [1.186741, 1.63343, 31.911529], [1.186741, 1.63343, 40.097721], [4.008241, 1.18807, 24.256841], [4.008241, 1.18807, 32.443033], [4.008241, 1.18807, 40.629225], [4.008241, 1.18807, 0.265752], [1.634759, 4.45493, 23.725337], [1.634759, 4.45493, 31.911529], [1.634759, 4.45493, 40.097721], [4.456259, 4.00957, 24.256841], [4.456259, 4.00957, 32.443033], [4.456259, 4.00957, 40.629225], [4.456259, 4.00957, 0.265752], [0.343443, 0.062796, 26.037637], [0.343443, 0.062796, 34.223829], [0.343443, 0.062796, 42.410021], [2.478057, 2.884296, 26.037637], [2.478057, 2.884296, 34.223829], [2.478057, 2.884296, 42.410021], [1.186741, 1.63343, 28.349937], [1.186741, 1.63343, 36.536129], [1.186741, 1.63343, 44.722321], [4.008241, 1.18807, 27.818433], [4.008241, 1.18807, 36.004625], [4.008241, 1.18807, 44.190817], [1.634759, 4.45493, 28.349937], [1.634759, 4.45493, 36.536129], [1.634759, 4.45493, 44.722321], [4.456259, 4.00957, 27.818433], [4.456259, 4.00957, 36.004625], [4.456259, 4.00957, 44.190817], [5.299557, 5.580204, 21.944541], [5.299557, 5.580204, 30.130733], [5.299557, 5.580204, 38.316925], [5.299557, 5.580204, 46.503117], [3.164943, 2.758704, 30.130733], [3.164943, 2.758704, 38.316925], [3.164943, 2.758704, 46.503117], [-0.0, -0.0, 23.991089], [-0.0, -0.0, 32.177281], [-0.0, -0.0, 40.363473], [2.8215, 2.8215, 23.991089], [2.8215, 2.8215, 32.177281], [2.8215, 2.8215, 40.363473], [2.8215, 2.8215, 0.0], [-0.0, -0.0, 28.084185], [-0.0, -0.0, 36.270377], [-0.0, -0.0, 44.456569], [2.8215, 2.8215, 28.084185], [2.8215, 2.8215, 36.270377], [2.8215, 2.8215, 44.456569], [2.849988, 5.490873, 26.037637], [2.849988, 5.490873, 34.223829], [2.849988, 5.490873, 42.410021], [5.614512, 2.669373, 26.037637], [5.614512, 2.669373, 34.223829], [5.614512, 2.669373, 42.410021], [2.793012, 0.152127, 21.944541], [2.793012, 0.152127, 30.130733], [2.793012, 0.152127, 38.316925], [2.793012, 0.152127, 46.503117], [0.028488, 2.973627, 30.130733], [0.028488, 2.973627, 38.316925], [0.028488, 2.973627, 46.503117]]}, "structure_after_relaxing_A": {"symbols": ["O", "O", "O", "O", "O", "O", "O", "O", "O", "O", "O", "O", "O", "O", "O", "O", "O", "O", "O", "O", "O", "O", "O", "O", "O", "O", "O", "O", "O", "O", "O", "O", "O", "Ta", "Ta", "Ta", "Ta", "Ta", "Ta", "Ta", "Ta", "Ta", "Ta", "Ta", "K", "K", "K", "K", "K", "K", "K", "K", "K", "K", "K", "O", "O", "O", "O", "O", "O", "O", "O", "O", "O", "O", "O", "O", "O", "O", "O", "O", "O", "O", "O", "O", "O", "O", "O", "O", "O", "O", "O", "O", "O", "O", "O", "O", "O", "O", "O", "O", "O", "O", "Sn", "Sn", "Sn", "Sn", "Sn", "Sn", "Sn", "Sn", "Sn", "Sn", "Sn", "Sn", "Sn", "Sr", "Sr", "Sr", "Sr", "Sr", "Sr", "Sr", "Sr", "Sr", "Sr", "Sr", "Sr", "Sr"], "cell": [[5.643, 0.0, 0.0], [0.0, 5.643, 0.0], [0.0, 0.0, 48.549665]], "positions": [[1.414885, 1.360716, 48.341253], [1.410542, 1.410984, 7.979311], [1.407607, 1.413575, 15.949956], [4.232042, 1.410516, 7.980355], [4.231128, 1.413922, 15.967424], [1.35936, 4.239434, 48.33455], [1.410958, 4.232484, 7.979311], [1.408758, 4.235081, 15.950199], [4.232458, 4.232016, 7.980355], [4.230569, 4.234274, 15.96819], [0.062067, 5.64184, 1.975212], [0.000791, 5.642948, 9.974791], [0.023145, 5.645624, 17.951835], [2.764835, 2.823915, 2.036357], [2.820709, 2.821448, 9.974791], [2.784388, 2.822447, 17.949706], [1.40631, 1.409023, 4.015407], [1.410542, 1.410984, 11.970272], [1.429468, 1.386047, 20.018928], [4.237603, 1.407624, 3.976874], [4.232042, 1.410516, 11.969228], [4.215729, 1.4057, 19.906177], [1.408934, 4.239743, 4.016921], [1.410958, 4.232484, 11.970272], [1.418875, 4.252799, 20.009625], [4.23804, 4.237552, 3.978401], [4.232458, 4.232016, 11.969228], [4.200372, 4.260024, 19.907379], [5.634269, 0.001469, 5.987627], [5.642209, 5.2e-05, 13.964708], [2.830021, 2.822055, 5.990999], [2.822291, 2.821552, 13.964708], [2.931385, 2.805242, 21.89293], [-0.018299, 0.012901, 0.005285], [0.0, 0.0, 7.979833], [0.001846, 0.001586, 15.954659], [2.8215, 2.8215, 7.979833], [2.819223, 2.823065, 15.955419], [0.006776, 0.013217, 4.004693], [0.0, 0.0, 11.96975], [0.001256, 0.02266, 19.952606], [2.819273, 2.83553, 3.978579], [2.8215, 2.8215, 11.96975], [2.841721, 2.849245, 19.952372], [2.826088, 5.655621, 1.994761], [2.821659, 5.642783, 9.974791], [2.820764, 5.650902, 17.93074], [5.637607, 2.83484, 1.995473], [5.642841, 2.821283, 9.974791], [5.646337, 2.827758, 17.94554], [2.824041, 0.004356, 5.985171], [2.821341, 0.000217, 13.964708], [-0.001223, 2.825689, 5.985163], [0.000159, 2.821717, 13.964708], [0.009696, 2.852601, 21.987364], [1.25414, 1.559125, 23.853383], [1.186741, 1.63343, 31.911529], [1.181996, 1.636734, 40.112492], [4.025293, 1.174416, 24.128863], [4.008241, 1.18807, 32.443033], [4.002065, 1.180346, 40.623188], [4.297616, 1.428296, -0.014756], [1.6726, 4.463059, 23.818412], [1.634759, 4.45493, 31.911529], [1.639069, 4.45776, 40.110907], [4.423568, 4.032816, 24.222997], [4.456259, 4.00957, 32.443033], [4.461742, 4.001653, 40.622156], [4.226129, 4.297564, -0.021067], [0.289443, 0.040524, 26.050565], [0.343443, 0.062796, 34.223829], [0.309906, 0.047753, 42.406154], [2.531799, 2.860721, 26.04994], [2.478057, 2.884296, 34.223829], [2.512571, 2.872844, 42.408993], [1.180165, 1.639002, 28.333988], [1.186741, 1.63343, 36.536129], [1.136983, 1.665893, 44.659702], [3.993829, 1.166267, 27.84453], [4.008241, 1.18807, 36.004625], [3.974371, 1.13752, 44.26884], [1.648872, 4.461946, 28.333506], [1.634759, 4.45493, 36.536129], [1.676674, 4.487576, 44.66729], [4.482513, 3.981432, 27.850959], [4.456259, 4.00957, 36.004625], [4.48936, 3.963974, 44.274622], [5.490045, 5.627563, 21.895055], [5.307091, 5.579327, 30.136862], [5.299557, 5.580204, 38.316925], [5.447052, 5.623273, 46.519886], [3.159581, 2.756435, 30.137427], [3.164943, 2.758704, 38.316925], [3.048476, 2.779447, 46.494182], [0.024219, -0.02739, 24.001914], [0.0, 0.0, 32.177281], [-0.004562, -0.001859, 40.358263], [2.816535, 2.808209, 24.004161], [2.8215, 2.8215, 32.177281], [2.82556, 2.819804, 40.358711], [2.819666, 2.833038, -0.001695], [-0.003353, -0.004185, 28.092275], [0.0, 0.0, 36.270377], [0.011915, -0.015535, 44.451805], [2.830694, 2.82016, 28.092326], [2.8215, 2.8215, 36.270377], [2.807376, 2.80487, 44.454872], [2.839129, 5.51948, 26.015633], [2.849988, 5.490873, 34.223829], [2.841066, 5.493553, 42.412531], [5.635273, 2.682258, 26.027617], [5.614512, 2.669373, 34.223829], [5.621643, 2.672704, 42.41375], [2.82643, 0.071741, 22.008733], [2.79481, 0.150386, 30.125592], [2.793012, 0.152127, 38.316925], [2.835519, 0.05465, 46.531561], [0.028744, 2.970519, 30.125154], [0.028488, 2.973627, 38.316925], [-0.015989, 2.873839, 46.531279]]}}, "run_times": ["r²SCAN relaxation of a strained layer in the DFT code, 4 runs (20 atoms): 20 to 51 s each on 16 vCPUs (AMD EPYC, Intel Xeon).", "r²SCAN bands and permittivity of a strained layer in the DFT code, 2 runs (20 atoms): 50 to 100 s each on 16 vCPUs (AMD EPYC, Intel Xeon).", "r²SCAN, HSE06, dielectric-dependent hybrid and spin–orbit levels of a strained layer in the DFT code, 2 runs (20 atoms): 91 to 105 s each on 16 vCPUs (AMD EPYC).", "r²SCAN relaxation of the superlattice (120 atoms): 300 s on 16 vCPUs (Intel Xeon)."]}